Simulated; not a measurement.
{"formula": "Ba3PtSe2", "space_group": "Immm", "property": "relaxed structure and formation energy", "method": {"name": "r²SCAN+rVV10", "program": "our DFT code", "known_error": "On compounds with a large volume per atom in our tests, it missed measured formation enthalpies by 0.06 eV per atom and volumes by 1.7% on average. Its competing phases and elements may have used any of our builds. Put on one zero, their energies agreed within 0.13 meV per atom in nine of ten, but about one magnetic run in fifty ended in another state."}, "notes": ["A learned potential took the relaxation's first steps, and DFT finished it. No distortion of lower symmetry was looked for, except any that an order of spins or orbitals brings, so the crystal may be unstable against one.", "The values with spin–orbit coupling rest on a further run, with no atom moved. All the others leave it out. In our tests on six compounds, our DFT code and VASP differed by 0.01 eV per atom on average in the coupling's effect on the formation energy.", "The hull is built from a list of measured and predicted phases of these elements, in the same method. Most of those were relaxed by a learned potential and then loosely by DFT, which in a few left the potential's cell as it was.", "In our tests the cohesive energies of 22 transition metals missed by 0.4 eV per atom on average, and a compound carries its elements' errors in proportion.", "A label such as Ba1 counts that element's sites, in the structure's order.", "The formation energy is relative to bcc Ba, fcc Pt and trigonal Se.", "Our list of phases has no other structure of this formula, so none was compared.", "The gap in r²SCAN+rVV10 is typically 20 to 30% too narrow, by our tests.", "With spin–orbit coupling a gap in r²SCAN+rVV10 is usually too narrow, so it needn't be nearer the real one than the gap without."], "structure": {"cell": {"a": 4.607, "b": 6.529, "c": 13.842}, "sites": [["Ba", "2a", 0, 0, 0], ["Ba", "4i", 0, 0, 0.3384], ["Pt", "2d", 0.5, 0, 0.5], ["Se", "4j", 0.5, 0, 0.1685]], "relaxed_in": "r²SCAN+rVV10", "before_relaxation": {"source": "a calculated one from the Alexandria database", "space_group": "Immm", "cell": {"a": 4.676, "b": 6.615, "c": 14.044}, "sites": [["Ba", "2a", 0, 0, 0], ["Ba", "4i", 0, 0, 0.338], ["Pt", "2d", 0.5, 0, 0.5], ["Se", "4j", 0.5, 0, 0.1685]]}}, "values": {"formation_energy_eV_per_atom": -1.813, "energy_above_hull_meV_per_atom": 68, "cohesive_energy_eV_per_atom": 4.85, "band_gap_eV": 2.33, "gap_is_direct": false, "least_direct_gap_eV": 2.36, "density_g_per_cm3": 6.1, "volume_Å3_per_atom": 34.7, "magnetic_order": "none", "formation_energy_with_spin_orbit_eV_per_atom": -1.778, "band_gap_with_spin_orbit_eV": 2.06, "least_direct_gap_with_spin_orbit_eV": 2.08, "dimensions_of_bonding": 3, "is_polar": false, "nearest_neighbours_Å": {"Ba–Pt": 3.21, "Ba–Se": 3.27}, "neighbours": {"Ba1": "2 Pt at 3.26 Å and 4 Se at 3.28 Å", "Ba2": "2 Pt at 3.21 Å and 4 Se (2 at 3.27 and 2 at 3.29 Å)", "Pt": "6 Ba (4 at 3.21 and 2 at 3.26 Å) [octahedron]", "Se": "6 Ba (2 at 3.27, 2 at 3.28 and 2 at 3.29 Å) [SeBa₆ octahedron]"}, "lowest_mixture_of_other_formulas": [{"formula": "BaSe", "space_group": "Fm-3m", "share_of_atoms": 0.667, "formation_energy_eV_per_atom": -2.395, "structure_is_from": "the Materials Project"}, {"formula": "BaPt", "space_group": "P6_3/mmc", "share_of_atoms": 0.333, "formation_energy_eV_per_atom": -0.852, "structure_is_from": "the Materials Project"}], "energy_above_that_mixture_meV_per_atom": 68}, "notes_on_the_results": {"notes": ["Through its 4 Se, Ba1 shares edges with 4 Ba, and corners with 12 Ba (Ba–Se–Ba 89 to 180°). Through its 4 Se, Ba2 shares edges with 5 Ba, and corners with 10 Ba (Ba–Se–Ba 89 to 180°). That count leaves out Pt.", "No moments survive from a start with parallel spins.", "The band gap is indirect, from the zone-boundary point k = (0, 0.5, 0.5) to the zone-boundary point k = (0.5, 0.5, 0). The least direct gap lies at the zone-boundary point k = (0, 0.5, 0.5). Here k is in the reciprocal axes of the conventional cell."]}, "run_times": {"relaxation_and_ground_state": ["The learned potential PET-MAD, first guess at the structure, which DFT may not use (6 atoms): 14 s on 4 vCPUs (AMD EPYC).", "Our DFT code, r²SCAN+rVV10 single point, 3 runs (6 atoms): from 6 s (24 k-points) to 15 s (200 k-points) on 4 vCPUs (AMD EPYC), summing to 33 s.", "Our DFT code, r²SCAN+rVV10 relaxation (6 atoms, 48 k-points, 5 steps): 16 s on 4 vCPUs (AMD EPYC).", "Our DFT code, r²SCAN+rVV10 single point with band energies, 3 runs (6 atoms, 48 k-points): from 9 s (bands at 10 k-points) to 16 s (bands at 50 k-points) on 4 vCPUs (AMD EPYC), summing to 35 s.", "Our DFT code, r²SCAN+rVV10+SOC single point with band energies (6 atoms, 24 k-points, bands at 9 k-points): 15 s on 4 vCPUs (AMD EPYC).", "Our DFT code, r²SCAN+rVV10+SOC single point with band energies (6 atoms, 24 k-points, with a search for the band edges over many further k-points): 9 s on 16 vCPUs (AMD EPYC).", "Together these used 9.9 vCPU-minutes."]}}